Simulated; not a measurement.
{"formula": "Ge", "space_group": "Fd-3m", "property": "sound speeds, the Debye temperature, and rough estimates of the thermal conductivity", "method": {"name": "Christoffel's equation for sound, starting from the crystal as relaxed in OFR2", "program": "VASP 6.6.1", "run_in": "OFR2", "by_quantity": ["Debye temperature, longitudinal speed of sound, transverse speed of sound: OFR2, from the elastic constants"], "in_general": "The elastic constants, from strained cells in the ground state's own method, give the speeds and the Debye temperature. Cahill's model gives the conductivity of a glass, and Slack's formula a rough one for the crystal, with no scattering calculated and the anharmonicity guessed from Poisson's ratio. In our test on 51 measured crystals, with r²SCAN's elastic constants, Slack's was typically off by a factor of 2.6, either way. The ground state's own program gives the stresses. Our own scripts fit the elastic constants to them, and apply the published formulas."}, "structure": {"origin_choice": 2, "cell": {"a": 5.646}, "sites": [["Ge", "8a", 0.125, 0.125, 0.125]], "relaxed_in": "OFR2", "starting_structure": "a measured one from the Crystallography Open Database"}, "values": {"longitudinal_sound_speed_of_a_polycrystal_in_km/s": 5.03, "shear_sound_speed_of_a_polycrystal_in_km/s": 3.19, "Debye_mean_of_the_sound_speeds_in_km/s": 3.49, "highest_sound_speed_in_any_direction_in_km/s": 5.32, "lowest_sound_speed_in_any_direction_in_km/s": 2.75, "acoustic_impedance_of_a_polycrystal_in_MRayl": 27.0, "Debye_temperature_from_the_elastic_constants_in_K": 368, "least_lattice_thermal_conductivity_at_300_K_by_Cahill's_model_in_W/(m_K)": 0.73, "lattice_thermal_conductivity_at_300_K_by_Slack's_formula_in_W/(m_K)": 54.0}, "notes_on_the_results": {"notes": ["Sound, from the elastic constants by VASP's OFR2: in a polycrystal 5.03 km/s lengthwise and 3.19 in shear, from a bulk modulus of 62.8 GPa, a shear modulus of 54.6 GPa and a density of 5.36 g/cm³. Its acoustic impedance is 27.0 MRayl.", "The three waves' speeds in km/s are 4.67, 3.53 and 3.53 along a. Over all directions they range from 2.75 to 5.32.", "Debye temperature: 368 K, from a mean speed of 3.49 km/s, which is over the single crystal's directions and weights the slowest waves most.", "Cahill's model gives 0.73 W/(m K) at 300 K for the conductivity that its lattice would have as a glass, which is roughly the least that it could have.", "Slack's formula gives 54 W/(m K) at 300 K, for 2 atoms in the primitive cell and a Grüneisen parameter of 1.15, which is only guessed from Poisson's ratio, 0.16. No scattering of phonons was calculated."]}, "run_times": {"this_calculation": ["The learned potential PET-OMat, finite-difference Hessian to precondition DFT's relaxation, 2 runs (2 atoms): 11 s each on 4 vCPUs (Intel Xeon).", "VASP, OFR2 relaxation in a fixed cell for the elastic constants, 2 runs (2 atoms, 21×21×21 k-mesh): 1.9 min (2 steps) and 3.1 min (3 steps) on 32 vCPUs (Intel Xeon).", "Together these used 2.7 vCPU-hours."]}}